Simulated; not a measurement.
{"formula": "La8GeAs5", "space_group": "I-4", "property": "Bader charges", "method": {"name": "r²SCAN+rVV10, with Bader's analysis of the density", "program": "our DFT code", "known_error": "In our tests on over 100 crystals, our DFT code's and VASP's mean charges of an element differed by 0.01 e in the median, and by about 0.3 e at most, in perchlorates, where our DFT code's match a calculation with all the electrons."}, "notes": ["A Bader charge is not an oxidation state: in a salt it's usually smaller, and in an alloy it also counts how the atoms share the space.", "Our own script averages the atoms' charges, and gives any maximum of the density on a bond between two like atoms of a non-metal or metalloid to those atoms.", "Electrons between the atoms, as in an electride, count as an atom's unless the density has a maximum there."], "structure": {"cell": {"a": 9.211, "c": 9.203}, "sites": [["La", "8g", 0.0649, 0.3193, 0.9417], ["La", "8g", 0.0682, 0.1824, 0.3064], ["Ge", "2a", 0, 0, 0], ["As", "2c", 0, 0.5, 0.25], ["As", "8g", 0.1259, 0.2478, 0.625]], "relaxed_in": "r²SCAN+rVV10", "starting_structure": "a calculated one from the Alexandria database"}, "values": {"mean_charges_e": {"La": 1.35, "Ge": -1.86, "As": -1.78}, "mean_basin_volumes_Å3": {"La": 24.2, "Ge": 33.5, "As": 32.6}}, "ground_state": {"method": "r²SCAN+rVV10", "program": "our DFT code", "energy_above_hull_meV_per_atom": 18, "magnetic_order": "none"}, "run_times": {"this_property": ["Our DFT code, r²SCAN+rVV10 single point with Bader charges (14 atoms, 256 k-points): 29 s on 16 vCPUs (AMD EPYC)."]}}